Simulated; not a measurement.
{"property": "how strain changes a hop's barrier", "host": "orthorhombic Si2N2O", "formula": "Si2N2O", "defect": "an interstitial vanadium", "symbol": "V_i", "method": "Plane-wave PAW DFT, in a supercell of 160 sites with one k-point away from Γ, Gaussian smearing of 0.01 eV and no symmetry, at 0 K and without vibrations, dispersion or spin–orbit coupling. The starts are the lowest form and the highest saddle of the lowest path for long-range travel that a search with elastic bands had found in r²SCAN, without strain and with an older build. r²SCAN relaxed the atoms to 0.005 eV/Å without strain, and to 0.01 at each strain of the series. The saddle, to twice those forces, came from a minimum-mode search that tested its curvature and order once but not its ends, and was mostly followed by relaxations across that mode and our own Newton steps along it. HSE06 and PBEsol each moved the atoms again, without strain. Each method has its own lattice and elastic constants, and its cutoff's middle is 570 eV in r²SCAN, 510 eV in HSE06 and 510 eV in PBEsol. Each relaxed cell was searched for lower electronic states, with an open shell's net spin held. A strained one starts from the unstrained structure and magnetic order, so another form may come lower under strain. Dipoles come from the stress less the perfect supercell's, averaged over the defect's own symmetry. Charged formation energies have Kumagai and Oba's correction, with r²SCAN's static permittivity and its slope in the strain. Their dipoles take the band edge's own slope, in place of the program's estimated offset. A barrier is a plain difference of energies.", "known_error": "This kind missed its check against measurements. The main methods missed five measured migration volumes, all small, by 93% of their mean size on average. Only one was in a host with a gap, germanium, where r²SCAN has the right sign but over twice the size. No saddle's anisotropy was checked. A migration volume can depend on the supercell's size, mostly in oxides and Ge. In r²SCAN a larger supercell changed 13 of 77 migration volumes by over 10% and 0.5 Å³, with a median of 19% among those. Ten of them were among the 32 in oxides, and two among the five in Ge.", "definitions": "Strain and stress are positive in tension. The conventional cell's a lies along x and its b in the plane of x and y, and tensors are listed as xx, yy, zz, yz, xz and xy. The elastic dipole is minus the formation energy's slope in the strain, with the atoms' chemical potentials fixed. The relaxation volume is that energy's slope in the pressure, where 1 Å³ is 6.24 meV/GPa. It's the crystal's change of volume at a fixed number of sites. An atom's listed neighbours are only its nearest, and may leave out bonds that are over about a tenth longer. A charged defect's values depend on where its electrons go, and have the Fermi level tied to the valence band's top unless they name the conduction band. Where a strain splits either edge, dipoles and slopes take its mean. The barrier is the saddle's energy over the lowest form's, which needn't lie beside it, and leaves out the defect's formation. The migration dipole is the saddle's less the mean over the lowest form's orientations, and a positive migration volume means that pressure raises the barrier. Under biaxial strain the crystal is a film on the named plane with a free face, and under uniaxial stress a bar along the named direction with free sides, both by linear elasticity.", "notes": ["Another form lay within 0.15 eV of the lowest, and could fall below it under strain.", "This charge needn't be the stable one at a given Fermi level.", "Without strain, one such path runs only along one line, or any equivalent one, and the search found none as low that spreads further.", "All the methods share a supercell and k-point that needn't have the host's symmetry. Where an unpaired electron has nearly equal orbitals to choose from, that can pick one or turn the dipole."], "host_crystal": {"space_group": "Cmc2_1", "a_b_c_Å": {"r²SCAN": [8.885, 5.501, 4.856], "HSE06": [8.887, 5.506, 4.857], "PBEsol": [8.92, 5.517, 4.864]}, "volume_per_atom_Å3": {"r²SCAN": 11.87, "HSE06": 11.88, "PBEsol": 11.97}, "bulk_modulus_GPa": {"r²SCAN": 134, "HSE06": 143, "PBEsol": 123}, "elastic_constants_in_r²SCAN_GPa": {"C11": 322, "C12": 78, "C13": 51, "C22": 245, "C23": 31, "C33": 338, "C44": 144, "C55": 64, "C66": 79}, "band_gap_eV": {"r²SCAN": 5.63, "HSE06": 6.59, "PBEsol": 4.95}, "gap_under_pressure_meV_per_GPa": {"r²SCAN": 66.4, "HSE06": 57.8, "PBEsol": 64.8}}, "lowest_form": {"charge": 2, "net_spin_μB": 3, "structure_in_r²SCAN": {"point_group_within_0.04_Å": "1", "in_words": "One V lies between the sites, with 2 O at 2.19 to 2.26 Å, 2 N at 2.21 to 2.32 Å, 1 O at 2.54 Å, 1 N at 2.58 Å and 2 Si at 2.82 to 2.84 Å. The largest moments, in μB, are 2.67 on V.", "nearest_atoms_Å": ["V 0.00 0.00 0.00", "O -0.10 -0.73 -2.06", "N 1.75 -1.33 -0.30", "O -0.17 2.24 0.22", "N -1.94 -1.25 -0.28", "O -0.12 -0.79 2.41", "N 2.19 1.32 -0.34", "Si 1.50 -1.22 -2.04", "Si 2.80 -0.11 0.45"]}, "Bader_charges_and_volumes_in_r²SCAN": "V +1.47 e and 11.8 Å³; the perfect host's N -2.41 e and 17.5 Å³; the perfect host's O -1.70 e and 17.9 Å³; the perfect host's Si +3.26 e and 3.0 Å³", "elastic_dipole_eV": {"r²SCAN": [-11.8, -6.5, -7.4, 1.7, 0.3, -2.0], "HSE06": [-11.1, -5.2, -6.2, 1.7, 0.3, -2.2], "PBEsol": [-13.2, -7.6, -6.4, 1.7, 0.3, -2.5]}, "relaxation_volume_Å3": {"r²SCAN": -9.8, "HSE06": -7.9, "PBEsol": -11.3}, "relaxation_volume_with_the_Fermi_level_at_the_conduction_band_Å3": {"r²SCAN": 11.5, "HSE06": 10.7, "PBEsol": 9.4}}, "saddle": {"charge": 2, "net_spin_μB": 3, "structure_in_r²SCAN": {"point_group_within_0.04_Å": "1", "in_words": "One V lies between the sites, with 2 O at 2.00 to 2.12 Å, 1 N at 2.32 Å and 2 Si at 2.83 to 2.90 Å. The largest moments, in μB, are 2.68 on V.", "nearest_atoms_Å": ["V 0.00 0.00 0.00", "O 0.07 -1.44 1.40", "O 0.06 1.83 -1.08", "N -2.18 -0.32 0.75", "Si -1.56 -1.72 1.62", "Si -1.56 2.28 -0.89"]}, "Bader_charges_and_volumes_in_r²SCAN": "V +1.48 e and 12.7 Å³", "elastic_dipole_eV": {"r²SCAN": [-9.1, 3.6, -1.1, -3.0, -0.5, -0.5], "HSE06": [-8.8, 4.4, -0.9, -2.7, -0.5, -0.5], "PBEsol": [-10.7, 2.1, -1.5, -2.5, -0.7, -0.5]}, "relaxation_volume_Å3": {"r²SCAN": -1.4, "HSE06": -0.8, "PBEsol": -3.2}, "relaxation_volume_with_the_Fermi_level_at_the_conduction_band_Å3": {"r²SCAN": 19.9, "HSE06": 17.7, "PBEsol": 17.6}}, "hop": {"largest_moves_between_its_ends": "V by (0.0, -1.6, -2.4) Å", "barrier_eV": {"r²SCAN": 0.7, "HSE06": 0.63, "PBEsol": 0.71}, "migration_dipole_eV": {"r²SCAN": [2.7, 10.1, 6.3, -3.0, -0.5, -0.5], "HSE06": [2.2, 9.5, 5.3, -2.7, -0.5, -0.5], "PBEsol": [2.5, 9.7, 4.9, -2.5, -0.7, -0.5]}, "migration_volume_Å3": {"r²SCAN": 8.3, "HSE06": 7.0, "PBEsol": 8.1}, "slopes_of_the_barrier": {"meV_per_%_of_biaxial_strain": {"(0 0 1)": {"r²SCAN": -113, "HSE06": -102, "PBEsol": -109}}, "meV_per_%_of_strain_under_uniaxial_stress": {"[1 0 0]": {"r²SCAN": 11, "HSE06": 16, "PBEsol": 10}}}, "classical_rates_with_an_assumed_prefactor_of_1e13_per_s": {"at_400_°C": {"log10_of_hops_per_s": {"r²SCAN": 7.8, "HSE06": 8.3, "PBEsol": 7.7}, "factor_at_1_GPa_of_pressure": {"r²SCAN": 0.41, "HSE06": 0.47, "PBEsol": 0.42}, "range_of_the_methods_in_decades": 0.6}}}, "agreement_of_the_methods": "Each of the defect's volumes and slopes has 3 methods. Of the 7 that aren't close to zero, they agree on every sign, and their range is a median 18% of the largest size. With r²SCAN in a supercell of 320 sites with its own shape and k-point, the migration volume is 8.2 Å³ against 8.3, which differs by 1% of the host's volume per atom. Its dipole's components change by up to 0.2 eV and its principal values by 0.2, of at most 11.7. The barrier there is 0.70 eV again.", "series_in_r²SCAN": {"hydrostatic_pressure": {"volume_change_%": [-1.5, 0.0, 1.5], "pressure_GPa": [1.95, 0.0, -2.08], "lowest_form": {"mean_distance_from_V_to_its_2_nearest_O_Å": [2.22, 2.224, 2.208]}, "saddle": {"mean_distance_from_V_to_its_2_nearest_O_Å": [2.051, 2.062, 2.074]}, "barrier_eV": [0.81, 0.701, 0.606]}, "biaxial_strain_on_(0 0 1)": {"strain_%": [-2.0, -1.0, 0.0, 1.0, 2.0], "stress_GPa": [-6.44, -3.37, 0.0, 3.68, 7.53], "volume_change_per_unit_strain": 1.76, "lowest_form": {"mean_distance_from_V_to_its_2_nearest_O_Å": [2.182, 2.202, 2.224, 2.282, 2.312]}, "saddle": {"mean_distance_from_V_to_its_2_nearest_O_Å": [2.034, 2.048, 2.062, 2.075, 2.087]}, "barrier_eV": [0.947, 0.82, 0.701, 0.598, 0.516]}, "uniaxial_stress_along_[1 0 0]": {"strain_%": [-1.0, 0.0, 1.0], "stress_GPa": [-2.91, 0.0, 2.94], "volume_change_per_unit_strain": 0.57, "lowest_form": {"mean_distance_from_V_to_its_2_nearest_O_Å": [2.219, 2.224, 2.233]}, "saddle": {"mean_distance_from_V_to_its_2_nearest_O_Å": [2.062, 2.062, 2.061]}, "barrier_eV": [0.693, 0.701, 0.715]}}, "run_times": ["r²SCAN relaxation and search for lower states of the perfect supercell, in the DFT code (160 atoms): 101 s on 8 vCPUs (AMD EPYC).", "r²SCAN relaxation and search for lower states, in the DFT code (161 atoms): 407 s on 8 vCPUs (AMD EPYC 9755).", "r²SCAN relaxations and searches for lower states under strain of the perfect supercell, in the DFT code, 3 runs (160 atoms): 156 to 574 s each on 8 vCPUs (AMD EPYC).", "r²SCAN relaxations and searches for lower states under strain, in the DFT code (161 atoms): 2,510 s on 8 vCPUs (AMD EPYC 9755).", "r²SCAN saddle search and search for lower states, in the DFT code (161 atoms): 2,619 s on 8 vCPUs (AMD EPYC 9755).", "r²SCAN saddle searches and searches for lower states under strain, in the DFT code (161 atoms): 3,328 s on 8 vCPUs (AMD EPYC 9755).", "HSE06 relaxation and search for lower states of the perfect supercell, in the DFT code (160 atoms): 24 s on one H200.", "HSE06 relaxation and search for lower states, in the DFT code (161 atoms): 32 s on one H100.", "HSE06 saddle search and search for lower states, in the DFT code (161 atoms): 45 s on one H100.", "PBEsol relaxation and search for lower states of the perfect supercell, in the DFT code (160 atoms): 53 s on 8 vCPUs (AMD EPYC).", "PBEsol relaxation and search for lower states, in the DFT code (161 atoms): 166 s on 8 vCPUs (AMD EPYC 9755).", "PBEsol saddle search and search for lower states, in the DFT code (161 atoms): 1,230 s on 8 vCPUs (AMD EPYC 9755).", "r²SCAN relaxation and search for lower states of the perfect supercell, in the DFT code (320 atoms): 248 s on 16 vCPUs (AMD EPYC).", "r²SCAN relaxation and search for lower states, in the DFT code (321 atoms): 631 s on 16 vCPUs (Intel Xeon 6975P-C).", "r²SCAN saddle search and search for lower states, in the DFT code (321 atoms): 1,227 s on 16 vCPUs (AMD EPYC 9755)."]}